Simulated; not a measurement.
{"formula": "YRh3C", "space_group": "Pm-3m", "property": "Seebeck coefficient against doping and temperature", "of": {"carriers": "holes"}, "method": {"name": "Boltzmann equation at a constant relaxation time, on r²SCAN's bands with spin–orbit coupling", "program": "The DFT code and BoltzTraP2 26.3.1", "known_error": "In our tests on six undoped semimetals at 300 K, it had the wrong sign in four, and missed the measured coefficients by 9 to 177 μV/K. In later tests with the DFT code on ScAs and WSi₂, whose bands overlap by over 1 eV, it had the right signs, and missed their small coefficients by up to 7 μV/K. Our only test on a doped crystal whose bands overlap by over 0.1 eV in r²SCAN was Cu₃SbSe₄, which is really a semiconductor, and there it missed measured coefficients by up to 340 μV/K."}, "notes": ["Each mass is that of one parabolic band with as many holes and the same conductivity or Seebeck coefficient. Those are of the holes alone, and count the undoped crystal's own among them.", "While one sign of carrier conducts, the coefficient depends on how the relaxation time changes with energy, and not on its length. The second set of values has scattering in proportion to the density of states, which in doped crystals missed measurements by more, nearly always falling short, and sometimes had the wrong sign. Among undoped semimetals it had the measured sign in CoSi, NbP, NbAs, TaAs and ScAs, but on r²SCAN's bands not in Fe₂VAl.", "Doping only moves the Fermi level in the static crystal's bands, which is crude at 10²¹ per cm³. Phonon drag and polarons are left out, and whether the crystal can be so doped or so heated isn't calculated."], "caution": "Some of these results are doubtful; see the notes after them.", "values": {"net_doping_per_cm3": [1e+18, 1e+19, 1e+20, 1e+21], "seebeck_coefficient_microvolt_per_K": {"300 K": [-10, -10, -9, 23], "600 K": [-12, -11, -9, 31], "900 K": [-5, -5, -1, 34]}, "seebeck_coefficient_with_scattering_by_density_of_states_microvolt_per_K": {"300 K": [11, 11, 15, -40], "600 K": [29, 29, 31, -5], "900 K": [24, 24, 23, -1]}, "conductivity_over_relaxation_time_1e18_per_ohm_m_s": {"300 K": [76, 75, 74, 76], "600 K": [78, 78, 77, 80], "900 K": [84, 84, 84, 87]}, "undoped_seebeck_coefficient_microvolt_per_K": {"300 K": -10, "600 K": -12, "900 K": -5}, "undoped_seebeck_coefficient_with_scattering_by_density_of_states_microvolt_per_K": {"300 K": 11, "600 K": 29, "900 K": 24}, "undoped_conductivity_over_relaxation_time_1e18_per_ohm_m_s": {"300 K": 76, "600 K": 78, "900 K": 84}, "undoped_carriers_of_each_sign_per_cm3": {"300 K": 6.2e+20, "600 K": 6.6e+20, "900 K": 8e+20}, "fermi_level_below_the_valence_band_top_eV": {"300 K": [1.06, 1.06, 1.07, 1.23], "600 K": [1.06, 1.06, 1.08, 1.2], "900 K": [1.06, 1.06, 1.07, 1.16]}, "conductivity_mass_in_electron_masses": {"300 K": [0.31, 0.31, 0.32, 0.38], "600 K": [0.33, 0.33, 0.33, 0.43], "900 K": [0.38, 0.38, 0.39, 0.5]}, "seebeck_mass_in_electron_masses": {"300 K": [0.26, 0.26, 0.26, 0.87], "600 K": [0.34, 0.34, 0.36, 0.88], "900 K": [0.51, 0.51, 0.54, 0.96]}, "highest_power_factor_over_relaxation_time_1e10_W_per_m_K2_s": {"300 K": 4.1, "600 K": 7.8, "900 K": 10}, "doping_at_that_power_factor_per_cm3": {"300 K": 1e+21, "600 K": 1e+21, "900 K": 1e+21}, "seebeck_coefficient_at_that_power_factor_microvolt_per_K": {"300 K": 23, "600 K": 31, "900 K": 34}, "overlap_of_these_bands_eV": 1.19}, "structure": {"cell": {"a": 4.151}, "sites": [["Y", "1a", 0, 0, 0], ["Rh", "3c", 0, 0.5, 0.5], ["C", "1b", 0.5, 0.5, 0.5]], "relaxed_in": "r²SCAN", "starting_structure": "a calculated one from the Materials Project"}, "ground_state": {"method": "r²SCAN", "program": "dft", "energy_above_hull_meV_per_atom": 8, "magnetic_order": "none"}, "notes_on_the_results": {"notes": ["The undoped crystal's own electrons and holes change the coefficient by 10 μV/K or more up to 10²⁰ per cm³ at 300 K, up to 10²¹ at 600 K and up to 10²¹ at 900 K, and the second set's often at heavier doping and lower temperature too. Those values, of which some even have their sign reversed, hang on the overlap, and on giving electrons and holes the same relaxation time. r²SCAN can close a real gap. HSE06 gives these bands no gap.", "The bands have an overlap of 1.19 eV, against an overlap of 1.26 eV without spin–orbit coupling. A narrow gap or an overlap can change much with the method, and these results with it.", "Within 0.3 eV of their top, the valence bands have maxima at R (one valley). Valleys with a barrier of under 15 meV between them count as one.", "BoltzTraP2 interpolated the bands from 688 k-points that symmetry leaves distinct, and misses further points in and around the overlap by about 1 meV.", "If the real crystal has a gap, even HSE06 may leave it too narrow or closed, since the structure was relaxed without one, which can move the bonds that set it.", "The undoped values hang on the overlap, and the coefficient above all on the assumption that electrons and holes have the same relaxation time. At 300, 600 and 900 K the two sets disagree even in its sign, so the bands alone don't settle it.", "The highest power factor is sought among the dopings of 10¹⁷ to 10²¹ per cm³ that give the coefficient the carriers' own sign, and leave the Fermi level within 0.5 eV of the overlap. At 300, 600 and 900 K it is still rising at one of those limits. At 300, 600 and 900 K its coefficient is under 100 μV/K in size, so the carriers' own conduction of heat would leave a poor thermoelectric."]}, "run_times": {"this_property": ["r²SCAN+SOC single point with band energies (5 atoms, 686 k-points, bands at 35 k-points): 18 s on 4 vCPUs (AMD EPYC).", "r²SCAN+SOC single point with band energies, 3 runs (5 atoms, 686 k-points): from 15 s (bands at 179 k-points) to 18 s (bands at 258 k-points) on 16 vCPUs (AMD EPYC), summing to 49 s.", "BoltzTraP2, band interpolation and Boltzmann transport (5 atoms, 9 bands, 688 irreducible k-points): 48 s on 4 vCPUs (Intel Xeon).", "BoltzTraP2, band interpolation and search for valleys (5 atoms, 9 bands, 688 irreducible k-points): 42 s on 4 vCPUs (Intel Xeon).", "Together these used 20 vCPU-minutes."]}}